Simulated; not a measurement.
{"material": "amorphous SiO₂/largely crystalline HfO₂ with an oxide layer of 75% Al and 25% Lu", "family": "dipole layers between amorphous silica and largely crystalline hafnia", "design": {"dopant": "Al", "codopant": "Lu", "share": 25}, "added_cations_1e14_per_cm2": {"Al": 5.44, "Lu": 1.81}, "method": "Learned potentials made this structure. NEP89 quenched the two films, and PET-MAD relaxed them, and then, with every mass set to 25 u, melted the middle of the stack at 5000 K, held it at 3200 K for 4.5 ps, cooled it to 1400 K in 9 ps and then to 100 K, and relaxed it. r²SCAN at 500 eV (PAW, Γ point, dipole correction) then relaxed it for up to 12 steps, towards 0.12 eV/Å. Atoms tagged 0 stayed where the potentials put them, and those tagged 2 moved as one body. The undoped stacks' and crystalline oxides' values were calculated beforehand in the DFT code, with the same PAW files. A threshold shift is the vacuum step of a blank, which is the same stack with a layer of HfO₂, less this stack's.", "check_against_measurements": "This method missed its check: for six elements, differences between mean shifts were 0.32 V off, where 0.25 was allowed and predicting no change gives 0.44. That supports a large change's direction, and not its size. The other quantities are unchecked. Measured with Al alone, in other stacks: +40 mV for each 10¹⁴/cm² (Suarez-Segovia et al., IEEE Electron Device Letters), and +0.12 V for 0.56 nm of its oxide (Zheng et al., IEEE Transactions on Electron Devices, 2022). No measured shift was compared for Lu.", "limits": "There is no silicon channel, gate metal or fixed charge, and the layer was put at the interface by hand. The potentials have no explicit long-range electrostatics. PET-MAD's energies favour large dipoles more than r²SCAN's do, so it probably exaggerates differences between layers. The slab's free faces can set its gap. The melt's height is fixed by an assumed volume for each oxide, which the added thickness mostly repeats.", "note": "This is one small glass. Its step scatters from glass to glass by 0.6 to 1.2 V, depending on the layer, so only the mean of many is a prediction. A state's shares are as the DFT code divides it among the atoms, and another division would give other shares.", "zero_of_the_shifts": "The blank only adds HfO₂ to HfO₂, which should shift nothing, yet its vacuum step lies 0.26 ± 0.05 V from that of the stack with no layer, for an unknown cause. So the zero of these shifts is unsure by about that much, and those from the blank were mostly more negative than the measured ones. This layer's mean shift is negative from the blank and positive from the stack with no layer, so the calculation doesn't show which way it moves a threshold.", "threshold_shift_of_all_cells_V": {"mean": -0.041, "standard_error": 0.077, "cells": 127, "mean_from_the_stack_with_no_layer": 0.223}, "r2SCAN": {"vacuum_step_hafnia_less_silica_eV": -0.839, "slab_gap_eV": 4.474, "highest_filled_state_shares": {"Si": 0.0, "O": 0.95, "Hf": 0.05, "Al": 0.0, "Lu": 0.0}, "lowest_empty_state_shares": {"Si": 0.15, "O": 0.54, "Hf": 0.23, "Al": 0.05, "Lu": 0.03}, "threshold_shift_V": -1.253, "largest_force_left_eV_per_angstrom": 0.117, "dopants": {"Al": {"effective_coordination_number": 4.28, "oxygen_bond_angstrom": 1.792, "share_of_its_oxygens_on_Si": 0.43, "share_of_its_oxygens_on_Hf": 0.61}, "Lu": {"effective_coordination_number": 4.93, "oxygen_bond_angstrom": 2.189, "share_of_its_oxygens_on_Si": 0.58, "share_of_its_oxygens_on_Hf": 0.75}}, "Si_O_Si_bridges": 39, "oxygens_on_one_Si": 17, "O_O_bonds": 0}, "structure_from_the_learned_potentials": {"cell_angstrom": [10.5, 10.5, 29.0], "elements": "Si O Si Si Si O O O O Si O O Si O O O O O Si O O Si O O Si Si O Si O Si O O O O Si O O Si O Si O O O Si Si O Si Si Si O Si O O O Si O O O O O O O O Si O O O O O Si O O O Hf Hf Hf Hf Hf Hf O Hf O Hf O O O O O Hf Hf O O O O Hf O O O Hf O O O O O Hf O O O O Hf Hf Hf Hf O O O O O O O O Hf O Hf O O O Hf O O O O Hf O O O O Hf O Hf O O Hf O O Al O O O O Al Lu O Al O O O O O Al Al Lu O Al", "tags": "11110110001110111110001100100110001001000111100100111100011001000011011112122121111121212221122221111212121121221211221111211221112211222222122211111111111111111111", "positions_angstrom": [[8.642, 8.727, 12.15], [9.262, 10.186, 12.065], [5.748, 8.999, 11.349], [2.66, 7.872, 9.57], [8.864, 7.868, 6.574], [10.134, 2.058, 11.859], [2.388, 7.585, 13.807], [5.533, 2.681, 6.911], [7.373, 4.471, 6.271], [2.384, 2.802, 9.127], [2.937, 0.7, 17.801], [9.246, 4.198, 10.592], [4.582, 4.56, 12.07], [10.433, 10.126, 8.802], [2.286, 7.438, 11.112], [8.635, 1.18, 9.978], [8.797, 8.001, 10.69], [3.232, 1.594, 9.889], [7.71, 7.512, 9.582], [9.747, 3.645, 5.622], [7.304, 3.575, 8.715], [9.928, 2.061, 6.002], [5.878, 3.936, 12.748], [9.356, 7.82, 13.292], [4.35, 5.27, 9.031], [6.373, 3.944, 7.422], [5.263, 10.461, 10.797], [0.784, 9.171, 7.79], [3.167, 4.187, 8.912], [1.046, 5.113, 15.949], [0.548, 4.352, 12.475], [6.188, 0.344, 5.892], [8.029, 0.079, 7.738], [1.421, 7.861, 8.475], [0.064, 3.456, 11.208], [2.064, 2.247, 7.663], [4.922, 0.519, 8.245], [7.088, 1.128, 16.224], [10.311, 8.581, 6.653], [8.949, 4.845, 6.404], [3.718, 6.763, 9.11], [1.804, 6.567, 16.272], [7.006, 8.91, 12.404], [8.45, 4.602, 9.244], [4.144, 0.262, 9.636], [1.906, 10.106, 7.107], [2.13, 1.106, 6.53], [8.818, 1.165, 11.606], [5.07, 1.144, 6.745], [5.334, 5.141, 7.762], [3.238, 7.386, 12.446], [4.46, 8.426, 12.148], [3.244, 9.392, 9.575], [7.629, 5.912, 9.702], [7.746, 10.481, 6.132], [3.649, 1.097, 5.946], [9.071, 6.394, 5.899], [4.954, 4.972, 10.522], [3.279, 3.644, 12.266], [9.815, 1.931, 7.631], [0.899, 1.515, 5.532], [5.305, 7.654, 16.04], [9.45, 4.824, 7.961], [9.256, 0.728, 8.57], [8.181, 7.773, 8.059], [7.981, 8.925, 5.692], [4.084, 6.001, 12.835], [7.568, 1.698, 12.423], [8.751, 1.072, 5.415], [1.792, 0.485, 14.246], [6.277, 8.159, 10.03], [1.087, 3.171, 10.002], [1.934, 9.054, 19.732], [7.096, 9.155, 23.156], [6.899, 4.603, 15.968], [8.846, 6.571, 22.057], [5.344, 1.319, 22.054], [3.586, 10.17, 19.497], [5.344, 6.569, 22.058], [9.224, 8.091, 16.159], [7.102, 4.885, 19.392], [10.393, 5.83, 14.998], [0.47, 8.016, 15.008], [1.772, 3.725, 19.578], [1.843, 10.45, 23.526], [8.725, 1.116, 19.715], [0.099, 5.162, 21.578], [0.715, 4.184, 17.204], [0.095, 9.158, 23.157], [1.844, 6.569, 22.062], [0.092, 10.412, 21.573], [5.352, 9.023, 19.614], [1.977, 1.07, 20.024], [3.593, 10.407, 21.57], [0.095, 3.906, 23.159], [7.096, 2.432, 21.767], [1.842, 2.756, 23.582], [5.426, 3.783, 19.884], [8.889, 7.688, 18.349], [5.488, 6.308, 19.85], [7.454, 6.382, 14.841], [8.846, 8.007, 23.584], [7.144, 10.222, 15.396], [5.344, 10.448, 23.527], [6.983, 10.233, 19.378], [0.096, 7.688, 21.767], [3.748, 6.13, 17.928], [8.996, 3.781, 19.067], [8.843, 10.448, 23.531], [5.308, 7.499, 18.162], [8.846, 1.32, 22.056], [3.595, 9.156, 23.155], [0.151, 10.367, 19.51], [1.845, 8.009, 23.585], [3.146, 0.157, 15.002], [8.649, 9.115, 19.758], [7.097, 10.406, 21.571], [3.594, 7.682, 21.769], [0.043, 8.87, 18.263], [3.649, 8.781, 17.785], [1.888, 6.289, 19.854], [7.234, 8.258, 15.667], [0.094, 2.44, 21.764], [1.742, 7.628, 18.221], [8.761, 6.266, 19.902], [7.096, 7.682, 21.768], [8.842, 5.198, 23.528], [3.626, 4.764, 19.459], [7.15, 6.139, 17.684], [1.552, 8.965, 16.382], [5.345, 2.756, 23.581], [3.591, 5.155, 21.575], [0.175, 4.934, 19.338], [5.299, 1.11, 19.894], [7.092, 5.156, 21.573], [3.594, 2.433, 21.767], [5.343, 5.197, 23.531], [3.593, 3.904, 23.158], [8.846, 2.757, 23.584], [1.842, 1.321, 22.053], [7.099, 8.718, 17.743], [5.345, 8.007, 23.582], [7.095, 3.904, 23.156], [1.845, 5.199, 23.538], [8.08, 3.917, 14.352], [1.952, 3.62, 13.374], [0.702, 9.874, 14.072], [2.144, 4.494, 14.89], [8.516, 1.615, 16.82], [0.359, 1.548, 18.265], [5.395, 2.461, 18.578], [8.966, 5.6, 13.533], [3.708, 3.028, 18.267], [6.918, 2.806, 13.578], [6.194, 0.944, 17.646], [6.645, 3.582, 17.781], [5.107, 4.737, 15.519], [6.448, 2.261, 15.231], [1.595, 1.952, 13.786], [2.073, 2.205, 18.567], [9.203, 2.183, 18.304], [3.777, 6.257, 15.275], [0.017, 6.459, 18.072], [2.959, 9.959, 16.59]]}, "structure_after_r2SCAN": {"cell_angstrom": [10.5, 10.5, 29.0], "elements": "Si O Si Si Si O O O O Si O O Si O O O O O Si O O Si O O Si Si O Si O Si O O O O Si O O Si O Si O O O Si Si O Si Si Si O Si O O O Si O O O O O O O O Si O O O O O Si O O O Hf Hf Hf Hf Hf Hf O Hf O Hf O O O O O Hf Hf O O O O Hf O O O Hf O O O O O Hf O O O O Hf Hf Hf Hf O O O O O O O O Hf O Hf O O O Hf O O O O Hf O O O O Hf O Hf O O Hf O O Al O O O O Al Lu O Al O O O O O Al Al Lu O Al", "tags": "11110110001110111110001100100110001001000111100100111100011001000011011112122121111121212221122221111212121121221211221111211221112211222222122211111111111111111111", "positions_angstrom": [[8.756, 8.798, 12.032], [9.393, 10.234, 11.864], [5.836, 9.078, 11.315], [2.677, 7.891, 9.546], [8.864, 7.868, 6.574], [10.128, 2.156, 11.879], [2.564, 7.63, 13.72], [5.533, 2.681, 6.911], [7.373, 4.471, 6.271], [2.384, 2.802, 9.127], [3.198, 0.905, 17.445], [9.261, 4.275, 10.596], [4.696, 4.604, 11.97], [10.433, 10.126, 8.802], [2.335, 7.47, 11.092], [8.661, 1.287, 9.935], [8.854, 7.954, 10.64], [3.218, 1.594, 9.898], [7.72, 7.508, 9.565], [9.747, 3.645, 5.622], [7.304, 3.575, 8.715], [9.928, 2.061, 6.002], [5.993, 3.975, 12.603], [9.53, 7.958, 13.163], [4.35, 5.27, 9.031], [6.373, 3.944, 7.422], [5.301, 10.522, 10.776], [0.784, 9.171, 7.79], [3.167, 4.187, 8.912], [1.212, 5.277, 15.703], [0.679, 4.439, 12.342], [6.188, 0.344, 5.892], [8.029, 0.079, 7.738], [1.421, 7.861, 8.475], [0.09, 3.5, 11.162], [2.064, 2.247, 7.663], [4.922, 0.519, 8.245], [7.383, 1.283, 15.961], [10.311, 8.581, 6.653], [8.949, 4.845, 6.404], [3.718, 6.763, 9.11], [1.978, 6.703, 16.069], [7.128, 8.996, 12.34], [8.441, 4.613, 9.237], [4.153, 0.282, 9.637], [1.906, 10.106, 7.107], [2.13, 1.106, 6.53], [8.866, 1.217, 11.55], [5.07, 1.144, 6.745], [5.334, 5.141, 7.762], [3.369, 7.414, 12.357], [4.567, 8.473, 12.092], [3.264, 9.408, 9.561], [7.604, 5.915, 9.686], [7.746, 10.481, 6.132], [3.649, 1.097, 5.946], [9.071, 6.394, 5.899], [5.073, 4.996, 10.436], [3.377, 3.707, 12.082], [9.815, 1.931, 7.631], [0.899, 1.515, 5.532], [5.579, 7.841, 15.74], [9.45, 4.824, 7.961], [9.256, 0.728, 8.57], [8.181, 7.773, 8.059], [7.981, 8.925, 5.692], [4.225, 6.043, 12.706], [7.584, 1.656, 12.348], [8.751, 1.072, 5.415], [2.006, 0.576, 13.95], [6.33, 8.223, 10.001], [1.036, 3.145, 9.923], [2.21, 9.302, 19.421], [7.384, 9.399, 22.82], [7.154, 4.781, 15.704], [9.134, 6.815, 21.721], [5.631, 1.564, 21.718], [3.872, 10.408, 19.167], [5.632, 6.813, 21.722], [9.462, 8.233, 15.918], [7.386, 5.101, 19.086], [10.596, 5.979, 14.72], [0.702, 8.152, 14.762], [2.06, 3.958, 19.217], [2.13, 10.694, 23.19], [9.006, 1.358, 19.383], [0.387, 5.407, 21.242], [0.786, 4.363, 16.932], [0.383, 9.402, 22.821], [2.132, 6.814, 21.726], [0.379, 10.656, 21.237], [5.631, 9.259, 19.312], [2.283, 1.316, 19.684], [3.88, 10.651, 21.234], [0.383, 4.15, 22.823], [7.384, 2.677, 21.431], [2.13, 3.0, 23.246], [5.697, 4.014, 19.564], [9.165, 7.921, 18.054], [5.745, 6.538, 19.53], [7.697, 6.508, 14.557], [9.134, 8.251, 23.248], [7.451, 10.39, 15.12], [5.632, 10.692, 23.191], [7.27, 10.452, 19.074], [0.384, 7.932, 21.431], [4.073, 6.309, 17.543], [9.265, 4.0, 18.806], [9.13, 10.693, 23.195], [5.603, 7.734, 17.872], [9.134, 1.564, 21.72], [3.883, 9.4, 22.819], [0.426, 10.61, 19.178], [2.132, 8.254, 23.249], [3.397, 0.273, 14.644], [8.951, 9.366, 19.442], [7.384, 10.65, 21.235], [3.882, 7.926, 21.433], [0.318, 9.115, 17.937], [3.932, 8.986, 17.478], [2.216, 6.514, 19.523], [7.499, 8.411, 15.356], [0.382, 2.684, 21.428], [1.984, 7.877, 17.944], [9.009, 6.5, 19.592], [7.383, 7.926, 21.432], [9.129, 5.442, 23.192], [3.911, 4.988, 19.125], [7.41, 6.333, 17.376], [1.829, 9.147, 16.069], [5.632, 3.0, 23.245], [3.879, 5.399, 21.239], [0.441, 5.141, 19.047], [5.568, 1.35, 19.573], [7.38, 5.4, 21.237], [3.882, 2.677, 21.431], [5.63, 5.441, 23.195], [3.881, 4.148, 22.822], [9.134, 3.001, 23.248], [2.13, 1.566, 21.717], [7.365, 8.91, 17.443], [5.633, 8.251, 23.246], [7.383, 4.148, 22.82], [2.132, 5.443, 23.202], [8.282, 4.032, 14.063], [2.097, 3.718, 13.23], [0.955, 9.944, 13.711], [2.337, 4.61, 14.712], [8.818, 1.803, 16.499], [0.638, 1.785, 17.951], [5.684, 2.679, 18.267], [9.183, 5.701, 13.234], [3.999, 3.244, 17.929], [7.063, 2.899, 13.415], [6.505, 1.115, 17.379], [6.982, 3.748, 17.511], [5.362, 4.865, 15.291], [6.639, 2.405, 15.052], [1.727, 2.056, 13.591], [2.366, 2.422, 18.225], [9.484, 2.431, 17.976], [4.018, 6.382, 15.215], [0.289, 6.697, 17.841], [3.244, 10.134, 16.265]]}, "run_times": ["melt and quench of 2 cells with the learned potential PET-MAD, 64 runs (164 atoms): 2,126 to 6,002 s each on 4 vCPUs (AMD EPYC, Intel Xeon).", "r²SCAN relaxation, 128 runs (164 atoms): 113 to 1,000 s each on 16 vCPUs (AMD EPYC, Intel Xeon).", "HSE06 single point, 4 runs (164 atoms): 379 to 558 s each on 16 vCPUs (AMD EPYC)."]}